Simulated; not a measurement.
{"formula": "Fe2IrAl", "space_group": "F-43m", "property": "plasma frequency and Fermi velocity", "method": {"name": "r²SCAN", "program": "The DFT code and BoltzTraP2 26.3.1", "known_error": "In our tests on 28 metals, its plasma frequencies missed the measured ones by 13% in the median and were mostly too high, most of all in the magnets Fe and FeSn, at 1.7 and 2.6 times the measured."}, "notes": ["BoltzTraP2 interpolated the bands from 145 irreducible k-points. The sums over the Fermi surface are at 300 K, without spin–orbit coupling. The plasma frequency is Drude's, unscreened. All electrons are taken to have one mean free path λ, which isn't calculated. Correlations that make electrons heavier are left out.", "These are the figures of the magnetic order that is given, and can change much with that order.", "The remaining notes are on the crystal's structure and ground state.", "r²SCAN puts the magnetic metals Cr, Fe and Co too low in energy beside many of their compounds, so one that has been made can seem unstable, most of all where that element is among its competing phases.", "r²SCAN can give a metal moments that are too large, or that the real one lacks, and can choose the wrong order."], "values": {"plasma_frequency_eV": 5.33, "rms_fermi_velocity_1e5_m_per_s": 4.44, "resistivity_times_mean_free_path_1e-16_ohm_m2": 9.65, "spin_polarisation_of_current_percent": 47}, "structure": {"cell": {"a": 5.894}, "sites": [["Fe", "4a", 0, 0, 0], ["Fe", "4c", 0.25, 0.25, 0.25], ["Ir", "4b", 0.5, 0.5, 0.5], ["Al", "4d", 0.75, 0.75, 0.75]], "relaxed_in": "r²SCAN", "starting_structure": "a calculated one from the Open Quantum Materials Database"}, "ground_state": {"method": "r²SCAN", "program": "dft", "energy_above_hull_meV_per_atom": 93, "magnetic_order": "ferromagnetic"}, "notes_on_the_results": {"notes": ["The mean plasma frequency is 4.58 eV for the majority spin and 2.74 eV for the minority spin, which add in squares. In these sums the two spins have 0.16 and 0.55 states per eV and atom, with root-mean-square velocities of 8.07 and 2.59 × 10⁵ m/s. With one relaxation time, the current's spin polarisation is 47%, in favour of the majority spin."]}, "run_times": {"this_property": ["r²SCAN single point with band energies, 3 runs (4 atoms, 16×16×16 k-mesh, spin-polarised): from 9 s (bands at 56 k-points) to 16 s (bands at 320 k-points) on 4 vCPUs (AMD EPYC), summing to 35 s.", "BoltzTraP2, band interpolation and Boltzmann transport, 2 runs (4 atoms, 6 bands): 16 s (145 irreducible k-points) and 18 s (56 irreducible k-points) on 4 vCPUs.", "Together these used 4.6 vCPU-minutes."]}}